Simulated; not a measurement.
{"formula": "ZrGeTe4", "space_group": "Cmc2_1", "property": "the gap and the moments in HISS, a hybrid with two range separations", "method": {"name": "a middle-range hybrid, starting from the crystal as relaxed in r²SCAN+rVV10", "program": "dft", "run_in": "HISS", "in_general": "HISS has exact exchange only at middle range (Lucero et al., 2012). Spin–orbit coupling and zero-point motion are left out. Allowing for those, in our tests it usually beat HSE06 in main-group semiconductors above 1.5 eV (tetrahedral ones mostly within 0.3), copper and silver halides, and wide-gap ionic crystals, though there it stays too narrow. Narrower gaps were too wide, and transition-metal oxides' by up to 3 eV. The DFT code gives the levels and the moments, and our own scripts find the band edges among them.", "caveats": ["Spin–orbit coupling, which is left out, may narrow this gap. In our tests on 257 tellurides, pooled over methods from PBE and r²SCAN to hybrids and G₀W₀, it took 0.2 eV off the gap in the median, and up to 0.6.", "The authors of HISS fitted its three parameters partly to the band gaps of a small set of solids, and this crystal may have been among them."]}, "notes": ["The DFT code calculated the crystal as relaxed in r²SCAN+rVV10, with no atom moved, in HISS, which has exact exchange only at middle range, on PBE: at most 36%, where two electrons are 0.8 Å apart, and none where they meet or are far apart."], "values": {"band_gap_by_HISS_in_eV": 0.94, "excess_of_the_least_direct_gap_over_the_band_gap_by_HISS_in_eV": 0.12}, "structure": {"cell": {"a": 4.007, "b": 16.194, "c": 11.078}, "sites": [["Zr", "4a", 0, 0.1529, 0], ["Ge", "4a", 0, 0.2716, 0.1911], ["Te", "4a", 0, 0.1208, 0.7264], ["Te", "4a", 0, 0.2217, 0.4233], ["Te", "4a", 0, 0.3994, 0.6859], ["Te", "4a", 0, 0.4815, 0.4698]], "relaxed_in": "r²SCAN+rVV10", "starting_structure": "a measured one from the Crystallography Open Database"}, "notes_on_the_results": {"notes": ["Band gap (HISS): 0.94 eV, indirect, from the zone-boundary point k = (0, 1, 0) to the zone-boundary point k = (0, 0, 0.5). The least direct gap is 1.06 eV, at the zone-boundary point k = (0, 1, 0). Spin–orbit coupling, which is left out, may narrow this gap. In our tests on 257 tellurides, pooled over methods from PBE and r²SCAN to hybrids and G₀W₀, it took 0.2 eV off the gap in the median, and up to 0.6. r²SCAN+rVV10's own gap is 0.46 eV, and its least direct gap is 0.55 eV. Here k is in the reciprocal axes of the conventional cell."]}, "run_times": {"this_calculation": ["HISS single point with band energies (12 atoms, 81 k-points, bands at 5 k-points): 6.6 min on 32 vCPUs (Intel Xeon)."]}}